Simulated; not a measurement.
{"series": "Ions by the loss of Cl from MCl(OSiH3), in the gas", "what_changes": "the central atom, M", "about": "These values are gathered from the members' own records, and the series may have further members that aren't given here. A pair of members is compared in the methods that have both. The methods disagree on it if two put it in opposite orders, each by more than any stated margin, and it's otherwise too close to tell if one is within that margin. Signs are counted likewise. A percentage is null where the mean size is within the margin. Agreement between methods doesn't show that they're right.", "quantities": [{"quantity": "the threshold at 0 K of dissociative attachment, with the electron on what is lost, in eV", "methods_and_checks": ["A threshold is the least energy that an electron has to bring for the parts at rest, with no barrier or resonance calculated, and a negative one means that the step gives out energy. Single points in PySCF, in a triple-zeta basis with diffuse functions (quadruple zeta for CCSD(T)), on ωB97X-D3(BJ) structures, with a shared spin–orbit shift and, unless the value is vertical, zero-point energy. A member may never have been made. Each ion has the lowest form that any start reached. Other isomers weren't searched for, and may lie lower. Thresholds of attachment aren't checked against measurements."], "members": [{"member": "e⁻ + ZnCl(OSiH3) → Zn(OSiH3) + Cl⁻", "ωB97M-V": 0.89, "PBE0-D3(BJ)": 0.88, "r²SCAN-D4": 0.85, "B2GP-PLYP-D3(BJ)": 0.88, "CCSD(T)": 1.0}, {"member": "e⁻ + AlCl(OSiH3) → Al(OSiH3) + Cl⁻", "ωB97M-V": -0.78, "PBE0-D3(BJ)": -0.45, "r²SCAN-D4": -0.29, "B2GP-PLYP-D3(BJ)": -0.55, "CCSD(T)": -0.6}, {"member": "e⁻ + SiCl(OSiH3) → Si(OSiH3) + Cl⁻", "ωB97M-V": 1.18, "PBE0-D3(BJ)": 1.09, "r²SCAN-D4": 1.07, "B2GP-PLYP-D3(BJ)": 1.09, "CCSD(T)": 1.11}], "agreement": {"margin": 0.05, "all methods": {"on_each_member's_sign": {"agree": 3, "disagree": 0}, "on_each_pair's_order": {"agree": 3, "disagree": 0}}, "PBE0-D3(BJ) against ωB97M-V": {"on_each_member's_sign": {"agree": 3, "disagree": 0}, "on_each_pair's_order": {"agree": 3, "disagree": 0}, "mean_difference": 0.0767, "mean_absolute_difference_as_percent_of_the_mean_size": 15.1, "mean_absolute_difference_in_changes_between_members_as_percent_of_their_mean_size": 21.4}, "r²SCAN-D4 against ωB97M-V": {"on_each_member's_sign": {"agree": 3, "disagree": 0}, "on_each_pair's_order": {"agree": 3, "disagree": 0}, "mean_difference": 0.113, "mean_absolute_difference_as_percent_of_the_mean_size": 22.5, "mean_absolute_difference_in_changes_between_members_as_percent_of_their_mean_size": 30.6}, "B2GP-PLYP-D3(BJ) against ωB97M-V": {"on_each_member's_sign": {"agree": 3, "disagree": 0}, "on_each_pair's_order": {"agree": 3, "disagree": 0}, "mean_difference": 0.0433, "mean_absolute_difference_as_percent_of_the_mean_size": 11.6, "mean_absolute_difference_in_changes_between_members_as_percent_of_their_mean_size": 16.3}, "CCSD(T) against ωB97M-V": {"on_each_member's_sign": {"agree": 3, "disagree": 0}, "on_each_pair's_order": {"agree": 3, "disagree": 0}, "mean_difference": 0.0733, "mean_absolute_difference_as_percent_of_the_mean_size": 12.6, "mean_absolute_difference_in_changes_between_members_as_percent_of_their_mean_size": 12.8}}}, {"quantity": "the threshold at 0 K of dissociative ionisation, in eV", "methods_and_checks": ["A threshold is the least energy that an electron has to bring for the parts at rest, with no barrier or resonance calculated, and a negative one means that the step gives out energy. Single points in PySCF, in a triple-zeta basis with diffuse functions (quadruple zeta for CCSD(T)), on ωB97X-D3(BJ) structures, with a shared spin–orbit shift and, unless the value is vertical, zero-point energy. A member may never have been made. Each ion has the lowest form that any start reached. Other isomers weren't searched for, and may lie lower. The check that follows covers only the members that are marked as within it. On 16 measured thresholds of dissociative ionisation (of halomethanes, three hydrides and three carbonyls), ωB97M-V is off by a mean of 0.25 eV (2.1%), which passes the limit of 3% that was set beforehand, as do its trends."], "members": [{"member": "e⁻ + ZnCl(OSiH3) → Zn(OSiH3)⁺ + Cl + 2 e⁻", "note": "In ωB97M-V the form found of Zn(OSiH3)⁺ lies 0.60 eV above Zn and SiH3O⁺ (rearranged), so it's at best metastable, and a loose complex of those would be lower.", "ωB97M-V": 13.21, "PBE0-D3(BJ)": 13.16, "r²SCAN-D4": 13.3, "B2GP-PLYP-D3(BJ)": 13.1, "CCSD(T)": 13.21}, {"member": "e⁻ + AlCl(OSiH3) → Al(OSiH3)⁺ + Cl + 2 e⁻", "ωB97M-V": 11.8, "PBE0-D3(BJ)": 11.89, "r²SCAN-D4": 11.96, "B2GP-PLYP-D3(BJ)": 11.75, "CCSD(T)": 11.84}, {"member": "e⁻ + SiCl(OSiH3) → Si(OSiH3)⁺ + Cl + 2 e⁻", "ωB97M-V": 10.82, "PBE0-D3(BJ)": 10.98, "r²SCAN-D4": 11.06, "B2GP-PLYP-D3(BJ)": 10.78, "CCSD(T)": 10.86}], "agreement": {"margin": 0.05, "all methods": {"on_each_member's_sign": {"agree": 3, "disagree": 0}, "on_each_pair's_order": {"agree": 3, "disagree": 0}}, "PBE0-D3(BJ) against ωB97M-V": {"on_each_member's_sign": {"agree": 3, "disagree": 0}, "on_each_pair's_order": {"agree": 3, "disagree": 0}, "mean_difference": 0.0667, "mean_absolute_difference_as_percent_of_the_mean_size": 0.8, "mean_absolute_difference_in_changes_between_members_as_percent_of_their_mean_size": 8.8}, "r²SCAN-D4 against ωB97M-V": {"on_each_member's_sign": {"agree": 3, "disagree": 0}, "on_each_pair's_order": {"agree": 3, "disagree": 0}, "mean_difference": 0.163, "mean_absolute_difference_as_percent_of_the_mean_size": 1.4, "mean_absolute_difference_in_changes_between_members_as_percent_of_their_mean_size": 6.3}, "B2GP-PLYP-D3(BJ) against ωB97M-V": {"on_each_member's_sign": {"agree": 3, "disagree": 0}, "on_each_pair's_order": {"agree": 3, "disagree": 0}, "mean_difference": -0.0667, "mean_absolute_difference_as_percent_of_the_mean_size": 0.6, "mean_absolute_difference_in_changes_between_members_as_percent_of_their_mean_size": 2.9}, "CCSD(T) against ωB97M-V": {"on_each_member's_sign": {"agree": 3, "disagree": 0}, "on_each_pair's_order": {"agree": 3, "disagree": 0}, "mean_difference": 0.0267, "mean_absolute_difference_as_percent_of_the_mean_size": 0.2, "mean_absolute_difference_in_changes_between_members_as_percent_of_their_mean_size": 1.7}}}, {"quantity": "the threshold at 0 K of dissociative attachment, with the electron on what remains, in eV", "methods_and_checks": ["A threshold is the least energy that an electron has to bring for the parts at rest, with no barrier or resonance calculated, and a negative one means that the step gives out energy. Single points in PySCF, in a triple-zeta basis with diffuse functions (quadruple zeta for CCSD(T)), on ωB97X-D3(BJ) structures, with a shared spin–orbit shift and, unless the value is vertical, zero-point energy. A member may never have been made. Each ion has the lowest form that any start reached. Other isomers weren't searched for, and may lie lower. Thresholds of attachment aren't checked against measurements."], "members": [{"member": "e⁻ + ZnCl(OSiH3) → Zn(OSiH3)⁻ + Cl", "ωB97M-V": 2.36, "PBE0-D3(BJ)": 2.35, "r²SCAN-D4": 2.37, "B2GP-PLYP-D3(BJ)": 2.35, "CCSD(T)": 2.42}, {"member": "e⁻ + SiCl(OSiH3) → Si(OSiH3)⁻ + Cl", "ωB97M-V": 4.1, "PBE0-D3(BJ)": 3.74, "r²SCAN-D4": 3.68, "B2GP-PLYP-D3(BJ)": 3.91, "CCSD(T)": 3.86}], "agreement": {"margin": 0.05, "all methods": {"on_each_member's_sign": {"agree": 2, "disagree": 0}, "on_each_pair's_order": {"agree": 1, "disagree": 0}}, "PBE0-D3(BJ) against ωB97M-V": {"on_each_member's_sign": {"agree": 2, "disagree": 0}, "on_each_pair's_order": {"agree": 1, "disagree": 0}, "mean_difference": -0.185, "mean_absolute_difference_as_percent_of_the_mean_size": 5.7, "mean_absolute_difference_in_changes_between_members_as_percent_of_their_mean_size": 20.1}, "r²SCAN-D4 against ωB97M-V": {"on_each_member's_sign": {"agree": 2, "disagree": 0}, "on_each_pair's_order": {"agree": 1, "disagree": 0}, "mean_difference": -0.205, "mean_absolute_difference_as_percent_of_the_mean_size": 6.7, "mean_absolute_difference_in_changes_between_members_as_percent_of_their_mean_size": 24.7}, "B2GP-PLYP-D3(BJ) against ωB97M-V": {"on_each_member's_sign": {"agree": 2, "disagree": 0}, "on_each_pair's_order": {"agree": 1, "disagree": 0}, "mean_difference": -0.1, "mean_absolute_difference_as_percent_of_the_mean_size": 3.1, "mean_absolute_difference_in_changes_between_members_as_percent_of_their_mean_size": 10.3}, "CCSD(T) against ωB97M-V": {"on_each_member's_sign": {"agree": 2, "disagree": 0}, "on_each_pair's_order": {"agree": 1, "disagree": 0}, "mean_difference": -0.09, "mean_absolute_difference_as_percent_of_the_mean_size": 4.6, "mean_absolute_difference_in_changes_between_members_as_percent_of_their_mean_size": 17.2}}}]}